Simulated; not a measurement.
{"formula": "SrMgRh", "space_group": "P4/nmm", "property": "Bader charges", "method": {"name": "r²SCAN, with Bader's analysis of the density", "program": "our DFT code", "known_error": "In our tests on over 100 crystals, our DFT code's and VASP's mean charges of an element differed by 0.01 e in the median, and by about 0.3 e at most, in perchlorates, where our DFT code's match a calculation with all the electrons."}, "notes": ["A Bader charge is not an oxidation state: in a salt it's usually smaller, and in an alloy it also counts how the atoms share the space.", "Our own script averages the atoms' charges, and gives any maximum of the density on a bond between two like atoms of a non-metal or metalloid to those atoms.", "Electrons between the atoms, as in an electride, count as an atom's unless the density has a maximum there."], "structure": {"origin_choice": 2, "cell": {"a": 4.268, "c": 7.885}, "sites": [["Sr", "2c", 0.25, 0.25, 0.3409], ["Mg", "2a", 0.75, 0.25, 0], ["Rh", "2c", 0.25, 0.25, 0.789]], "relaxed_in": "r²SCAN", "starting_structure": "a calculated one from the Alexandria database"}, "values": {"mean_charges_e": {"Sr": 1.21, "Mg": 1.44, "Rh": -2.65}, "mean_basin_volumes_Å3": {"Sr": 21.8, "Mg": 7.1, "Rh": 42.9}}, "ground_state": {"method": "r²SCAN", "program": "our DFT code", "energy_above_hull_meV_per_atom": 30, "magnetic_order": "none"}, "run_times": {"this_property": ["Our DFT code, r²SCAN single point with Bader charges (6 atoms, 576 k-points): 14 s on 4 vCPUs (AMD EPYC)."]}}